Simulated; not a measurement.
{"material": "amorphous Si₆₈P₁₅Li₉Zr₈ oxide", "family": "silicate glasses and oxynitrides", "design": {"base": "Si", "second": "Li", "second_percent": 9, "third": "P", "third_percent": 15, "fourth": "Zr", "fourth_percent": 8, "nitrogen": 0}, "nominal_atomic_percent": {"Li": 3.06, "O": 65.99, "P": 5.1, "Si": 23.13, "Zr": 2.72}, "method": "The learned potential PET-MAD-S 1.6 cooled 6 melts of about 100 atoms (starting temperature 4400 to 4500 K) at 120 K/ps, with its pressure corrected to DFT's, to 45% of their starting temperature, and then to 300 K in a few ps. r²SCAN+rVV10 then relaxed each glass's atoms and volume at 0 K. Springs kept the hot anions from pairing. So fast a quench leaves more disorder than a real glass has, and the composition may really crystallise or unmix. VASP then calculated the cells in r²SCAN+rVV10 at one k-point, without spin. A cell counts as relaxed if no force is over 0.15 eV/Å. A learned potential proposes how the ions follow a strain or a field, and directions in which it slides are pinned. That can leave one cell's modulus a fifth too high. The moduli are Voigt's averages, an upper bound. Neighbours are counted within 1.32 times the cation's usual distance to its three nearest anions, and their means are over the cations. The mean bond length averages each kind of bond's median. The formation energy is from the elements' crystals and molecules, whose runs had their own cutoff and k-meshes, with no correction. The electrons' responses are plain r²SCAN's. The spectrum is of independent electrons on a finer mesh, with the empty bands raised by HSE06's shift. Tauc's line is fitted where α is 30,000 to 100,000 per cm, and no gap is given where it ends well below the cells' lowest transitions. The index is at 633 nm, from ε∞ in a finite field, with that spectrum's dispersion.", "check_against_measurements": {"summary": "Against measurements on dense films and bulk glasses of oxides and oxynitrides, this method's mean error, and its root-mean-square error in a change, were: density 1% low and 5% (45 cases); Young's modulus 18% low and 21% (29 cases); index 1% high and 3% (34 cases); dielectric constant κ 3% low and 37% (76 cases); Tauc gap 13% low and 23% (31 cases, and 1 with no value). Over amorphous materials of all sorts, they were 1% high and 2% for 50 bond lengths, and 1% high and 13% for 53 coordination numbers. No formation energy or thermal conductivity was compared.", "properties": {"density": {"bar": "met", "least_change_taken_as_resolved": "12%"}, "Young's modulus": {"bar": "missed, with an error in a change of 21% (23% among films), against a bar of 11% and 64% for predicting no change", "least_change_taken_as_resolved": "26%"}, "refractive index": {"bar": "missed, with an error in a change of 4.1% among films, against a bar of 3.5% and 19% for predicting no change", "least_change_taken_as_resolved": "7%"}, "dielectric constant κ": {"bar": "missed, with an error in a change of 37% (45% among films), against a bar of 15% and 90% for predicting no change", "least_change_taken_as_resolved": "57%"}, "Tauc gap": {"bar": "missed, with an error in a change of 23%, against a bar of 9% and 39% for predicting no change", "least_change_taken_as_resolved": "26%"}, "mean bond length": {"bar": "missed, with an error in a change of 2.7% among films, against a bar of 2% and 22% for predicting no change", "least_change_taken_as_resolved": "4%"}, "mean coordination number": {"bar": "missed, with an error in a change of 13% (15% among films), against a bar of 10% and 69% for predicting no change", "least_change_taken_as_resolved": "17%"}}}, "density_g_per_cm3": {"mean": 2.508, "standard_error": 0.046, "cells": 6}, "youngs_modulus_gpa": {"mean": 65.598, "standard_error": 1.866, "cells": 6}, "refractive_index": {"mean": 1.525, "standard_error": 0.01, "cells": 4}, "static_dielectric_constant": {"mean": 4.844, "standard_error": 0.122, "cells": 4}, "tauc_gap_ev": {"mean": 6.379, "standard_error": 0.142, "cells": 4}, "mean_coordination": {"mean": 4.099, "standard_error": 0.027, "cells": 6}, "mean_bond_length_angstrom": {"mean": 1.685, "standard_error": 0.005, "cells": 6}, "formation_energy_ev_per_atom": {"mean": -2.886, "standard_error": 0.003, "cells": 6}, "reuss_lower_bound_on_youngs_modulus_gpa": 57.073, "neighbours": {"Li": {"O": {"number": 3.444, "median_distance_angstrom": 1.957}}, "O": {"Li": {"number": 0.157, "median_distance_angstrom": 1.957}, "P": {"number": 0.305, "median_distance_angstrom": 1.547}, "Si": {"number": 1.414, "median_distance_angstrom": 1.622}, "Zr": {"number": 0.236, "median_distance_angstrom": 2.056}}, "P": {"O": {"number": 4.0, "median_distance_angstrom": 1.547}}, "Si": {"O": {"number": 4.036, "median_distance_angstrom": 1.622}}, "Zr": {"O": {"number": 5.471, "median_distance_angstrom": 2.056}}}, "spectrum": {"note": "Near and below the gap it includes the defect states that so fast a quench leaves.", "photon_energy_ev": [5.4, 5.9, 6.4, 6.9, 7.4, 7.9, 8.4, 8.9, 9.4], "epsilon_2": [0.005, 0.011, 0.043, 0.133, 0.508, 0.684, 0.659, 0.592, 0.796]}, "notes_on_the_results": {"remarks": ["HSE06's highest filled and lowest empty levels at Γ, which may be a defect's, lie 4.77, 6.32, 5.90, 5.30 eV apart in the cells. It puts the six levels on each side of the gap 1.23 eV further apart, on average, than r²SCAN does.", "Tauc's line is fitted to the cells' mean r²SCAN spectrum of independent electrons, raised by that much, where α is 30,000 to 100,000 cm⁻¹. α first reaches 10,000 cm⁻¹ at 6.45 eV and 100,000 cm⁻¹ at 7.40 eV.", "The cells' own indices are 1.527, 1.551, 1.509, 1.513, and those cells' mean density is 2.491 g/cm³."]}, "run_times": ["melt and quench on the learned potential PET-MAD-S 1.6 (with VASP's single points, to correct its pressure), 6 runs (97 to 100 atoms): 7,737 to 11,647 s each on 4 vCPUs (AMD EPYC).", "r²SCAN+rVV10 relaxation in VASP, 6 runs (97 to 100 atoms): 367 to 459 s each on 16 vCPUs (AMD EPYC, Intel Xeon).", "r²SCAN response to a field in VASP, 4 runs (97 to 100 atoms): 1,429 to 2,728 s each on 16 vCPUs (AMD EPYC).", "r²SCAN+rVV10 force constants in VASP, 4 runs (97 to 100 atoms): 449 to 810 s each on 16 vCPUs (AMD EPYC).", "r²SCAN+rVV10 elastic constants in VASP, 6 runs (97 to 100 atoms): 920 to 1,820 s each on 16 vCPUs (AMD EPYC).", "HSE06 levels in VASP, 4 runs (97 to 100 atoms): 150 to 186 s each on 16 vCPUs (AMD EPYC, Intel Xeon).", "r²SCAN optical spectrum in VASP, 4 runs (97 to 100 atoms): 489 to 1,278 s each on 16 vCPUs (AMD EPYC).", "r²SCAN response to a field in VASP (again, by damped steps, as the Born charges had missed their sum rule) (100 atoms): 1,577 s on 16 vCPUs (AMD EPYC)."]}